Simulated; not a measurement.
{"formula": "C10H13N5OS", "space_group": "C2", "property": "relaxed structure and formation energy", "method": {"name": "r²SCAN+rVV10", "program": "dft", "known_error": "On molecular and organic crystals with hydrogen in our tests, none with a Hubbard U, it put 14 formation energies 0.1 eV per atom below their measured enthalpies, and made volumes 5% too small, on average. Its competing phases and elements may have used any of our builds. Put on one zero, their energies agreed within 0.13 meV per atom in nine of ten, but about one magnetic run in fifty ended in another state."}, "notes": ["The hull is built from a list of measured and predicted phases of these elements, in the same method. Most of those were relaxed by a learned potential and then loosely by DFT, which in a few left the potential's cell as it was.", "The formation energy leaves out zero-point energy, which matters with so much hydrogen, and in our tests those of compounds rich in N–H bonds lay 0.06 to 0.19 eV per atom below their measured enthalpies.", "The cohesive energy is relative to free atoms, and not to free molecules.", "An organic compound can lie far above the hull and still keep, since its bonds change only over high barriers.", "The groups are judged by their atoms' distances, and leave out bonds to metals.", "A label such as C1 counts that element's sites, in the structure's order.", "The formation energy is relative to graphite, H₂ molecules, O₂ molecules, N₂ molecules and orthorhombic S₈.", "Our list of phases has no other structure of this formula, so none was compared.", "In a crystal of molecules, the gap in r²SCAN+rVV10 was typically 35 to 45% narrower than by G₀W₀ in our tests."], "structure": {"cell": {"a": 11.418, "b": 5.812, "c": 16.401, "beta": 95.52}, "sites": [["C", "4c", 0.0429, 0, 0.1878], ["C", "4c", 0.0799, 0.7015, 0.7129], ["C", "4c", 0.0874, 0.782, 0.2104], ["C", "4c", 0.1058, 0.1472, 0.1417], ["C", "4c", 0.1279, 0.5184, 0.6632], ["C", "4c", 0.1244, 0.6699, 0.9592], ["C", "4c", 0.1974, 0.7196, 0.1864], ["C", "4c", 0.2148, 0.0827, 0.1176], ["C", "4c", 0.2393, 0.3669, 0.8595], ["C", "4c", 0.2478, 0.8417, 0.4123], ["H", "4c", 0.0412, 0.057, 0.7941], ["H", "4c", 0.0622, 0.8533, 0.6732], ["H", "4c", 0.0731, 0.5088, 0.2856], ["H", "4c", 0.0558, 0.6287, 0.9103], ["H", "4c", 0.0713, 0.3162, 0.125], ["H", "4c", 0.0972, 0.8165, 0.9939], ["H", "4c", 0.1064, 0.1654, 0.3442], ["H", "4c", 0.1309, 0.0748, 0.5605], ["H", "4c", 0.1488, 0.7515, 0.7607], ["H", "4c", 0.1416, 0.5222, 0.9999], ["H", "4c", 0.1554, 0.3111, 0.8781], ["H", "4c", 0.1934, 0.3035, 0.4127], ["H", "4c", 0.2324, 0.5506, 0.2027], ["O", "4c", 0.2296, 0.7411, 0.9263], ["N", "4c", 0.023, 0.6229, 0.2512], ["N", "4c", 0.0752, 0.3278, 0.6389], ["N", "4c", 0.1532, 0.221, 0.5931], ["N", "4c", 0.1905, 0.2239, 0.3569], ["N", "4c", 0.2356, 0.5338, 0.6339], ["S", "4c", 0.1291, 0.7774, 0.4608]], "relaxed_in": "r²SCAN+rVV10", "before_relaxation": {"source": "a measured one from the Crystallography Open Database", "space_group": "C2", "cell": {"a": 11.514, "b": 5.88, "c": 16.689, "beta": 95.29}, "sites": [["C", "4c", 0.0412, 0, 0.1896], ["C", "4c", 0.0813, 0.7061, 0.7103], ["C", "4c", 0.0855, 0.7857, 0.2129], ["C", "4c", 0.1039, 0.1429, 0.1439], ["C", "4c", 0.1284, 0.5247, 0.6608], ["C", "4c", 0.1288, 0.6649, 0.957], ["C", "4c", 0.1949, 0.7236, 0.1896], ["C", "4c", 0.2118, 0.0794, 0.1206], ["C", "4c", 0.2429, 0.3669, 0.8558], ["C", "4c", 0.2482, 0.8518, 0.4142], ["H", "4c", 0.0307, 0.0463, 0.795], ["H", "4c", 0.0613, 0.8377, 0.6768], ["H", "4c", 0.063, 0.5454, 0.2844], ["H", "4c", 0.0695, 0.6292, 0.9147], ["H", "4c", 0.0732, 0.2842, 0.1285], ["H", "4c", 0.1018, 0.785, 0.9896], ["H", "4c", 0.119, 0.1724, 0.345], ["H", "4c", 0.1335, 0.1194, 0.5617], ["H", "4c", 0.1404, 0.7516, 0.7524], ["H", "4c", 0.1455, 0.5325, 0.9897], ["H", "4c", 0.1705, 0.322, 0.8708], ["H", "4c", 0.1859, 0.2894, 0.4079], ["H", "4c", 0.2261, 0.5828, 0.2051], ["O", "4c", 0.232, 0.7363, 0.9231], ["N", "4c", 0.0213, 0.627, 0.2539], ["N", "4c", 0.0754, 0.3373, 0.6366], ["N", "4c", 0.1539, 0.2316, 0.5907], ["N", "4c", 0.1902, 0.2289, 0.3575], ["N", "4c", 0.2356, 0.5391, 0.6317], ["S", "4c", 0.1296, 0.7885, 0.4624]]}}, "values": {"formation_energy_eV_per_atom": -0.069, "energy_above_hull_meV_per_atom": 241, "cohesive_energy_eV_per_atom": 4.65, "band_gap_eV": 3.16, "gap_is_direct": false, "least_direct_gap_eV": 3.23, "density_g_per_cm3": 1.54, "volume_Å3_per_atom": 9.03, "magnetic_order": "none", "covalent_groups_of_non_metals_per_formula_unit": {"C10H13N5OS": 1}, "dimensions_of_bonding": 0, "is_polar": true, "nearest_neighbours_Å": {"H–N": 1.01, "C–H": 1.08, "C–N": 1.3, "C–O": 1.36, "C–S": 1.68}, "neighbours": {"C1, C4, C7 and C9": "1 H at 1.08 Å and 2 C at 1.39 to 1.40 Å (C–C–C 120 to 121°)", "C2": "2 H at 1.10 Å (107° apart), 1 N at 1.44 Å and 1 C at 1.48 Å (N–C–C 111°)", "C3": "1 N at 1.39 Å and 2 C at 1.40 Å", "C5": "2 N at 1.30 and 1.36 Å and 1 C at 1.48 Å", "C6": "3 H at 1.09 Å and 1 O at 1.42 Å", "C8": "1 O at 1.36 Å and 2 C at 1.39 and 1.40 Å", "C10": "2 N at 1.34 and 1.37 Å (103° apart) and 1 S at 1.68 Å", "H1, H2, H4, H5, H6, H9, H10, H11 and H13": "1 C at 1.08 to 1.10 Å", "H3 and H7": "1 N at 1.01 to 1.02 Å, facing 1 N at 2.32 to 2.37 Å (N–H···N 132 to 176°)", "H8": "1 N at 1.02 Å, facing 1 S at 2.38 Å (N–H···S 162°)", "H12": "1 N at 1.02 Å, facing 1 S at 2.76 Å (N–H···S 127°)", "O": "2 C at 1.36 and 1.42 Å (117° apart)", "N1": "1 H at 1.01 Å and 2 C at 1.39 and 1.44 Å (C–N–C 118°)", "N2": "1 C at 1.30 Å and 1 N at 1.37 Å (C–N–N 104°)", "N3": "1 H at 1.02 Å, 1 C at 1.34 Å and 1 N at 1.37 Å (C–N–N 113°)", "N4": "2 H at 1.02 Å (106° apart) and 1 N at 1.39 Å", "N5": "2 C at 1.36 and 1.37 Å and 1 N at 1.39 Å", "S": "1 C at 1.68 Å"}, "lowest_mixture_of_other_formulas": [{"formula": "(NH4)2S", "space_group": "Fm-3m", "share_of_atoms": 0.367, "formation_energy_eV_per_atom": -0.377, "structure_is_from": "OQMD"}, {"formula": "C", "share_of_atoms": 0.283}, {"formula": "NH4CH2O2N", "space_group": "Ibam", "share_of_atoms": 0.183, "formation_energy_eV_per_atom": -0.731, "structure_is_from": "the Materials Project"}, {"formula": "C3H6N6", "space_group": "P2_1/c", "share_of_atoms": 0.167, "formation_energy_eV_per_atom": -0.23}], "energy_above_that_mixture_meV_per_atom": 241}, "measured": ["Measured at 100 K: a = 11.514 Å, b = 5.880 Å, c = 16.689 Å and β = 95.29° (Fun et al., Acta Crystallographica E, 2009; COD 2223028). The relaxed volume is 3.7% smaller. In the measured cell, the relaxed fractional coordinates put every atom but H within 0.09 Å of its measured place, and every H within 0.25 Å. A measured place of H is often rough, above all where it was found with X-rays, which hardly see H and put it too near the atom that it is bonded to."], "notes_on_the_results": {"notes": ["DFT reaches this structure both by itself and after a learned potential has taken the relaxation's first steps. No distortion of lower symmetry was looked for, except any that an order of spins or orbitals brings, so the crystal may be unstable against one.", "The strongest bonds, judged by their lengths, form separate C₁₀H₁₃ON₅S groups, and the shortest contact between those is H–H at 2.23 Å. Between atoms other than H it is N–N at 3.10 Å.", "No moments survive from a start with parallel spins.", "The band gap is indirect, from the zone-boundary point k = (1, 0, −0.5) to a point near k = (0.03, 0.47, −0.46). The least direct gap lies at a point near k = (0.12, 0.51, −0.4). Here k is in the reciprocal axes of the conventional cell."]}, "run_times": {"relaxation_and_ground_state": ["The learned potential PET-MAD, first guess at the structure, which DFT may not use (60 atoms): 47 s on 4 vCPUs (AMD EPYC).", "r²SCAN+rVV10 single point, 2 runs (60 atoms, 16 k-points, spin-polarised): 13 s each on 16 vCPUs (AMD EPYC).", "r²SCAN+rVV10 relaxation, 3 runs (60 atoms): from 28 s (12 k-points, 11 steps) to 34 s (16 k-points, 14 steps) on 16 vCPUs (AMD EPYC), summing to 94 s.", "r²SCAN+rVV10 single point with band energies, 3 runs (60 atoms, 16 k-points): from 11 s (bands at 15 k-points) to 29 s (bands at 39 k-points) on 16 vCPUs (AMD EPYC), summing to 66 s.", "Together these used 53 vCPU-minutes."]}}